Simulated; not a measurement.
{"formula": "MgB4", "space_group": "Pnma", "property": "Seebeck coefficient against doping and temperature", "of": {"carriers": "electrons"}, "method": {"name": "Boltzmann equation at a constant relaxation time, on HSE06's bands with spin–orbit coupling, as our own script fitted them to its levels and r²SCAN's", "program": "The DFT code and BoltzTraP2 26.3.1", "known_error": "In our tests on 16 doped crystals with gaps under 1 eV in r²SCAN, it missed 66 measured coefficients by 20 μV/K in the median, and nine in ten by under 70."}, "notes": ["BoltzTraP2 interpolated the bands from 494 k-points that symmetry leaves distinct, and misses further points near the edges by about 2 meV.", "Each mass is that of one parabolic band with as many electrons and the same conductivity or Seebeck coefficient. Those are of the electrons alone, and count the undoped crystal's own among them.", "The values without an axis are for grains of all orientations side by side.", "While one sign of carrier conducts, the coefficient depends on how the relaxation time changes with energy, and not on its length. The second set of values has scattering in proportion to the density of states, which in doped crystals missed measurements by more, nearly always falling short, and sometimes had the wrong sign.", "The highest power factor is sought among the dopings of 10¹⁷ to 10²¹ per cm³ that give the coefficient the carriers' own sign, and leave the Fermi level within 0.5 eV of the gap.", "Doping only moves the Fermi level in the static crystal's bands, which is crude at 10²¹ per cm³. Phonon drag and polarons are left out, and whether the crystal can be so doped or so heated isn't calculated."], "caution": "Some of these results are doubtful; see the notes after them.", "structure": {"cell": {"a": 5.483, "b": 4.38, "c": 7.398}, "sites": [["Mg", "4c", 0.043, 0.25, 0.1386], ["B", "4c", 0.0521, 0.25, 0.6478], ["B", "4c", 0.2214, 0.25, 0.8477], ["B", "8d", 0.1328, 0.0581, 0.4372]], "relaxed_in": "r²SCAN", "starting_structure": "a measured one from the Crystallography Open Database"}, "values": {"net_doping_per_cm3": [1e+18, 1e+19, 1e+20, 1e+21], "seebeck_coefficient_microvolt_per_K": {"300 K": [-565, -368, -180, -47], "600 K": [-633, -452, -257, -86], "900 K": [-130, -465, -300, -116]}, "seebeck_coefficient_with_scattering_by_density_of_states_microvolt_per_K": {"300 K": [-513, -317, -141, -37], "600 K": [-457, -409, -220, -70], "900 K": [346, -228, -264, -96]}, "seebeck_coefficient_by_axis_microvolt_per_K": {"a": {"300 K": [-550, -353, -167, -65], "600 K": [-499, -450, -260, -108], "900 K": [363, -278, -314, -142]}, "b": {"300 K": [-569, -372, -185, -48], "600 K": [-649, -456, -261, -88], "900 K": [-426, -490, -303, -117]}, "c": {"300 K": [-558, -361, -174, -38], "600 K": [-628, -441, -247, -74], "900 K": [-214, -461, -287, -104]}}, "conductivity_over_relaxation_time_1e18_per_ohm_m_s": {"300 K": [0.06, 0.6, 5.8, 51], "600 K": [0.057, 0.56, 5.5, 50], "900 K": [0.18, 0.55, 5.2, 48]}, "conductivity_over_relaxation_time_by_axis_1e18_per_ohm_m_s": {"a": {"300 K": [0.013, 0.12, 1.2, 9.9], "600 K": [0.012, 0.11, 1.1, 10], "900 K": [0.17, 0.14, 1.1, 11]}, "b": {"300 K": [0.11, 1.1, 11, 110], "600 K": [0.11, 1.1, 11, 100], "900 K": [0.24, 1.1, 11, 99]}, "c": {"300 K": [0.052, 0.52, 5.0, 38], "600 K": [0.046, 0.45, 4.4, 36], "900 K": [0.12, 0.42, 4.0, 33]}}, "undoped_seebeck_coefficient_microvolt_per_K": {"600 K": 99, "900 K": 54}, "undoped_seebeck_coefficient_with_scattering_by_density_of_states_microvolt_per_K": {"600 K": 543, "900 K": 372}, "undoped_seebeck_coefficient_by_axis_microvolt_per_K": {"a": {"600 K": 572, "900 K": 399}, "b": {"600 K": -403, "900 K": -290}, "c": {"600 K": -52, "900 K": -32}}, "undoped_conductivity_over_relaxation_time_1e18_per_ohm_m_s": {"600 K": 0.012, "900 K": 0.18}, "undoped_conductivity_over_relaxation_time_by_axis_1e18_per_ohm_m_s": {"a": {"600 K": 0.016, "900 K": 0.23}, "b": {"600 K": 0.013, "900 K": 0.2}, "c": {"600 K": 0.0076, "900 K": 0.11}}, "undoped_carriers_of_each_sign_per_cm3": {"600 K": 7.9e+16, "900 K": 1.3e+18}, "fermi_level_above_the_conduction_band_bottom_eV": {"300 K": [-0.11, -0.04, 0.03, 0.2], "600 K": [-0.27, -0.15, -0.02, 0.19], "900 K": [-0.4, -0.27, -0.08, 0.18]}, "conductivity_mass_in_electron_masses": {"300 K": [0.47, 0.47, 0.48, 0.55], "600 K": [0.51, 0.51, 0.51, 0.57], "900 K": [0.54, 0.54, 0.54, 0.59]}, "seebeck_mass_in_electron_masses": {"300 K": [1.7, 1.7, 1.7, 1.6], "600 K": [1.7, 1.7, 1.7, 1.5], "900 K": [1.6, 1.6, 1.6, 1.4]}, "highest_power_factor_over_relaxation_time_1e10_W_per_m_K2_s": {"300 K": 20, "600 K": 47, "900 K": 71}, "doping_at_that_power_factor_per_cm3": {"300 K": 2e+20, "600 K": 4e+20, "900 K": 5e+20}, "seebeck_coefficient_at_that_power_factor_microvolt_per_K": {"300 K": -142, "600 K": -157, "900 K": -165}, "gap_of_these_bands_eV": 0.67}, "ground_state": {"method": "r²SCAN", "program": "dft", "energy_above_hull_meV_per_atom": 0, "magnetic_order": "none"}, "notes_on_the_results": {"notes": ["The bands are r²SCAN's, corrected by a fit to HSE06's own levels at 51 k-points. Near the edges the fit misses a point that is left out of it by about 2 meV, on average.", "The bands have a gap of 0.67 eV, against a gap of 0.44 eV in r²SCAN with spin–orbit coupling. HSE06 was made self-consistent on a thin k-mesh, which can widen a narrow gap by about 0.05 eV.", "Within 0.3 eV of their bottom, the conduction bands have minima at a point near k = (0.32, 0, 0.46) (2 valleys, shared by 2 bands). Here k is in the reciprocal axes of the conventional cell. Valleys with a barrier of under 15 meV between them count as one.", "The undoped crystal's own electrons and holes change the coefficient by 10 μV/K or more up to 10¹⁸ per cm³ at 600 K and up to 10¹⁹ at 900 K, and the second set's often at heavier doping and lower temperature too. Those values hang on the gap, and on giving electrons and holes the same relaxation time.", "The undoped values hang on the gap, and the coefficient above all on the assumption that electrons and holes have the same relaxation time. At 600 K they hold only for a perfect crystal, since a real one's defects can outnumber so few carriers. At 300 K the gap is too wide for the sums to give them.", "The remaining notes are on the crystal's structure and ground state.", "In r²SCAN, a gap as narrow as this crystal's is often half the real one, or less."]}, "run_times": {"this_property": ["r²SCAN+SOC single point with band energies, 8 runs (20 atoms, 96 k-points): from 12 s (bands at 10 k-points) to 42 s (bands at 101 k-points) on 16 vCPUs (AMD EPYC), summing to 3.8 min.", "Gaussian-process model of a hybrid's correction to the bands, 3 runs: 1 s each on 4 vCPUs (Intel Xeon), summing to 3 s.", "HSE06+SOC single point with band energies, 2 runs (20 atoms, 24 k-points, light settings): 8.4 min (bands at 18 k-points) and 9.4 min (bands at 23 k-points) on 16 vCPUs.", "BoltzTraP2, band interpolation and Boltzmann transport (20 atoms, 6 bands, 494 irreducible k-points): 14 s on 4 vCPUs (Intel Xeon).", "BoltzTraP2, band interpolation and search for valleys (20 atoms, 6 bands, 494 irreducible k-points): 13 s on 4 vCPUs (Intel Xeon).", "Together these used 5.8 vCPU-hours."]}}